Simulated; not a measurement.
{"formula": "SrF2", "space_group": "Fm-3m", "property": "the optical frequencies, with the atoms that move in each", "method": {"name": "lattice dynamics at Γ, starting from the crystal as relaxed in r²SCAN+D3", "program": "our DFT code", "run_in": "r²SCAN+D3", "as_run": ["Our DFT code calculated the vibrations at Γ by perturbation theory in r²SCAN+D3, for the relaxed crystal."], "in_general": "The harmonic frequencies at the zone centre of the primitive cell are calculated in the ground state's own method and magnetic order, for a metal or an insulator. They leave out the longitudinal shift, anharmonicity and the rest of the zone, so they can't show that a crystal is stable. Against 15 or more crystals' measurements, r²SCAN's and HSE06's highest frequency was typically 2 or 3% off, more if soft. Our DFT code gives the force constants, or VASP the forces on displaced atoms, from which our own scripts take them. The scripts impose the crystal's symmetry and the acoustic sum rule, and find the modes."}, "notes": ["Our DFT code calculated the vibrations at Γ by perturbation theory in r²SCAN+D3, for the relaxed crystal."], "structure": {"cell": {"a": 5.772}, "sites": [["Sr", "4a", 0, 0, 0], ["F", "8c", 0.25, 0.25, 0.25]], "relaxed_in": "r²SCAN+D3", "starting_structure": "a measured one from the Crystallography Open Database"}, "values": {"lowest_optical_vibration_at_Γ_in_cm⁻¹": 226, "highest_vibration_at_Γ_without_the_longitudinal_shift_in_cm⁻¹": 293}, "notes_on_the_results": {"notes": ["Optical vibrations at Γ in cm⁻¹, each with the element that has the largest share of its kinetic energy: 226 (×3, 70% F), 293 (×3, 100% F). In a polar crystal these are the transverse frequencies.", "Each element's frequency in cm⁻¹, if one of its atoms moved in every primitive cell, all in step, with the other atoms held, as a root mean square over sites and directions: Sr 125 and F 247. The root mean square of all the frequencies at Γ, with the three acoustic ones as zero, is 214 cm⁻¹."]}, "run_times": {"this_calculation": ["Our DFT code, r²SCAN+D3 DFPT Γ-point phonons with their ground state (3 atoms, 6×6×6 k-mesh): 9 s on 4 vCPUs (Intel Xeon)."]}}